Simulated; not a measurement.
{"formula": "BaRh5As3", "space_group": "Cmcm", "property": "electric field gradients and quadrupole couplings", "method": {"name": "r²SCAN", "program": "dft", "known_error": "In our tests on 74 crystals, 83 quadrupole couplings of various elements lay typically 10% from the measured ones, and within 25% four times in five, though small ones can be far off."}, "notes": ["The gradients are for atoms at rest. Vzz is the tensor's principal value of largest size. A coupling is the size of eQVzz/h, for the isotope's tabulated quadrupole moment Q (Stone, IAEA, INDC(NDS)-0833, 2021). A site's number counts its element's sites in the structure's order."], "caution": "Some of these results are doubtful; see the notes after them.", "values": {"sites": {"Ba": {"Vzz_1e21_V_per_m2": 6.21, "asymmetry": 0.4, "isotope": "137Ba", "quadrupole_coupling_size_MHz": 35.4, "highest_NQR_line_MHz": 18.2}, "Rh1": {"Vzz_1e21_V_per_m2": 5.98, "asymmetry": 0.46}, "Rh2": {"Vzz_1e21_V_per_m2": -2.33, "asymmetry": 0.32}, "Rh3": {"Vzz_1e21_V_per_m2": 7.7, "asymmetry": 0.6}, "As1": {"Vzz_1e21_V_per_m2": -6.59, "asymmetry": 0.71, "Vzz_axis": "along a", "isotope": "75As", "quadrupole_coupling_size_MHz": 49.5, "highest_NQR_line_MHz": 26.8}, "As2": {"Vzz_1e21_V_per_m2": -8.02, "asymmetry": 0.5, "Vzz_axis": "at 37° to its shortest bond (to Rh)", "isotope": "75As", "quadrupole_coupling_size_MHz": 60.3, "highest_NQR_line_MHz": 31.4}}}, "structure": {"cell": {"a": 3.995, "b": 12.687, "c": 12.641}, "sites": [["Ba", "4c", 0, 0.1637, 0.25], ["Rh", "4a", 0, 0, 0], ["Rh", "8f", 0, 0.2004, 0.5683], ["Rh", "8f", 0, 0.4413, 0.1396], ["As", "4c", 0, 0.8947, 0.25], ["As", "8f", 0, 0.3838, 0.5407]], "relaxed_in": "r²SCAN", "starting_structure": "a calculated one from the Alexandria database"}, "ground_state": {"method": "r²SCAN", "program": "dft", "energy_above_hull_meV_per_atom": 14, "magnetic_order": "none"}, "notes_on_the_results": {"notes": ["By Löwdin's projections, As1's p orbital along the axis of Vzz holds 1.22 electrons, and the two across it 1.16 each on average; As2's p orbital along the axis of Vzz holds 1.17 electrons, and the two across it 1.14 each on average. These counts move charge from anions to cations, so they compare only between sites with like neighbours, and to about 0.03 electron. In our tests an imbalance of under 0.2 electron followed the gradient poorly.", "At Ba, Rh1, Rh2 and Rh3, a coarser mesh of k-points may change the gradient by up to a quarter, or by 0.04 × 10²¹ V/m² where it is small."]}, "run_times": {"this_property": ["r²SCAN single point with electric field gradients, 2 runs (18 atoms): 34 s (324 k-points) and 37 s (640 k-points) on 16 vCPUs (Intel Xeon).", "r²SCAN single point (18 atoms, 324 k-points): 27 s on 16 vCPUs (AMD EPYC).", "Together these used 26 vCPU-minutes."]}}